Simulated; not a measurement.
{"formula": "Sc2Mg3Co2", "space_group": "Cmmm", "property": "altermagnetism and spin splitting", "method": {"name": "r²SCAN", "program": "dft", "known_error": "Its classing of a given order agreed with a second analysis for all 137 antiferromagnets in our tests, so it is as sure as the calculated order and structure."}, "notes": ["The remaining notes are on the crystal's structure and ground state.", "r²SCAN puts the magnetic metals Cr, Fe and Co too low in energy beside many of their compounds, so one that has been made can seem unstable, most of all where that element is among its competing phases.", "r²SCAN can give a metal moments that are too large, or that the real one lacks, and can choose the wrong order."], "caution": "The crystal's structure or ground state is in some doubt; see the notes after the results.", "structure": {"cell": {"a": 3.662, "b": 21.476, "c": 3.447}, "sites": [["Sc", "4i", 0, 0.179, 0], ["Mg", "2a", 0, 0, 0], ["Mg", "4j", 0, 0.415, 0.5], ["Co", "4j", 0, 0.2841, 0.5]], "relaxed_in": "r²SCAN", "starting_structure": "a guess, made by putting other elements into a structure that a learned potential had relaxed, and scaling its cell"}, "values": {"is_altermagnet": false, "largest_spin_moment_within_a_sphere_μB": 1.3}, "ground_state": {"method": "r²SCAN", "program": "dft", "energy_above_hull_meV_per_atom": 52, "magnetic_order": "antiferromagnetic", "kind_of_order_is_decided_in_this_method": false}, "notes_on_the_results": {"notes": ["In the calculated order, spins are parallel out to 8.94 Å, and opposed in 1/3 of the Co–Co pairs at 9.27 Å and in 1/3 at 9.89 Å. The real crystal's pattern can be another.", "It isn't an altermagnet, since a translation takes one spin's atoms to the other's, which makes the two spins' bands the same at every k-point. None of the orders that were searched is one.", "The remaining notes are on the crystal's structure and ground state.", "The magnetic order is undecided, since the lowest states are too close to rank with confidence."]}}